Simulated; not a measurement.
{"formula": "Y8NSe4S3", "space_group": "R-3m", "property": "electric field gradients and quadrupole couplings", "method": {"name": "r²SCAN", "program": "dft", "known_error": "In our tests on 74 crystals, 83 quadrupole couplings of various elements lay typically 10% from the measured ones, and within 25% four times in five, though small ones can be far off."}, "notes": ["The gradients are for atoms at rest. Vzz is the tensor's principal value of largest size. A coupling is the size of eQVzz/h, for the isotope's tabulated quadrupole moment Q (Stone, IAEA, INDC(NDS)-0833, 2021). A site's number counts its element's sites in the structure's order."], "caution": "Some of these results are doubtful; see the notes after them.", "structure": {"cell": {"a": 7.829, "c": 19.667}, "sites": [["Y", "6c", 0, 0, 0.2581], ["Y", "18h", 0.1534, 0.8466, 0.0705], ["N", "3a", 0, 0, 0], ["Se", "3b", 0, 0, 0.5], ["Se", "9d", 0.5, 0, 0.5], ["S", "9e", 0.5, 0, 0]], "relaxed_in": "r²SCAN", "starting_structure": "a calculated one from the Alexandria database"}, "values": {"sites": {"Y1": {"Vzz_1e21_V_per_m2": 0.61, "asymmetry": 0.0}, "Y2": {"Vzz_1e21_V_per_m2": -0.87, "asymmetry": 0.72}, "N": {"Vzz_1e21_V_per_m2": 0.14, "asymmetry": 0.0, "Vzz_axis": "along c", "isotope": "14N", "quadrupole_coupling_size_MHz": 0.067, "highest_NQR_line_MHz": 0.05}, "Se1": {"Vzz_1e21_V_per_m2": 2.6, "asymmetry": 0.0}, "Se2": {"Vzz_1e21_V_per_m2": 3.72, "asymmetry": 0.88}, "S": {"Vzz_1e21_V_per_m2": 1.07, "asymmetry": 0.62, "isotope": "33S", "quadrupole_coupling_size_MHz": 1.8, "highest_NQR_line_MHz": 0.957}}}, "ground_state": {"method": "r²SCAN", "program": "dft", "energy_above_hull_meV_per_atom": 28, "magnetic_order": "none"}, "notes_on_the_results": {"notes": ["By Löwdin's projections, N's p orbital along the axis of Vzz holds 1.41 electrons, and the two across it 1.41 each on average. These counts move charge from anions to cations, so they compare only between sites with like neighbours, and to about 0.03 electron. In our tests an imbalance of under 0.2 electron followed the gradient poorly.", "At Y1, Y2, Se1, Se2 and S, a coarser mesh of k-points may change the gradient by up to a quarter, or by 0.04 × 10²¹ V/m² where it is small.", "Where the asymmetry is near 1, Vzz's sign and axis say little."]}, "run_times": {"this_property": ["r²SCAN single point with electric field gradients, 2 runs (16 atoms): 9 s (320 k-points) and 15 s (8×8×8 k-mesh) on 16 vCPUs.", "r²SCAN single point (16 atoms, 9×9×9 k-mesh): 23 s on 16 vCPUs (Intel Xeon).", "Together these used 13 vCPU-minutes."]}}